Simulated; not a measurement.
{"formula": "BeGeP2", "space_group": "I-42d", "property": "point defect", "of": {"defect": "interstitial H"}, "method": {"name": "DD-RSH-CAM supercell at one k-point, with the atoms held where r²SCAN left them after a search in PBEsol, and corrected for its size", "program": "VASP 6.6.1, with our DFT code for the band gap and the permittivities, and pydefect 0.10.1 for the correction", "known_error": "Hydrogen's levels were 0.13 eV from measured ones on average in eight semiconductors."}, "notes": ["Charges from +1 to −1 were calculated, in a supercell of 48 atoms whose images lie 9.7 Å apart. There, at one mean-value k-point, away from Γ, VASP relaxed ten defect structures with PBEsol, and then, with r²SCAN, the best at each charge that the defect held. A relaxation stops, often at its first step in the second functional, once it is predicted to gain under 4 meV more in the first or 8 meV in the second, and that gain is counted. One that runs out of steps may have up to 50 meV left. The size correction (after Kumagai and Oba) uses a static permittivity of 10.6 to 10.9 by axis.", "Only its likeliest places were calculated, so a lower one may have been missed. Only the nearest neighbours are listed, so longer bonds may be left out.", "The remaining notes are on the crystal's structure and ground state.", "The gap in r²SCAN is typically 20 to 30% too narrow, by our tests."], "values": {"host_band_gap_eV": 1.69, "stable_charges": [1, -1], "transition_levels": [{"charges": "+1/-1", "above_valence_band_eV": 1.38, "below_conduction_band_eV": 0.31}]}, "structure": {"cell": {"a": 5.185, "c": 10.399}, "sites": [["Be", "4a", 0, 0, 0], ["Ge", "4b", 0, 0, 0.5], ["P", "8d", 0.2245, 0.25, 0.125]], "relaxed_in": "r²SCAN", "starting_structure": "a calculated one from the Materials Project"}, "ground_state": {"method": "r²SCAN", "program": "our DFT code", "energy_above_hull_meV_per_atom": 0, "magnetic_order": "none"}, "notes_on_the_results": {"notes": ["VASP then ran DD-RSH-CAM on three of the defect's structures and on the perfect cell, with the atoms held. Those are the states that were stable in r²SCAN or might become so, and the hybrid hasn't tested any other charge. The valence-band top is the perfect cell's highest level, moved by r²SCAN's step from its k-point to the true top, and the gap of 1.7 eV is DD-RSH-CAM's by our DFT code. DD-RSH-CAM's share of exact exchange falls from 100% at short range to 10% at long range, which is the inverse of the crystal's electronic permittivity, and is half way between at 0.4 Å.", "As the Fermi level rises through the gap, the defect's charge goes from +1 to −1. (+1/−1) lies 1.38 eV above the valence-band top and 0.31 eV below the conduction-band bottom. It takes more than one electron at once (negative U), and there the charge 0 lies 0.20 eV higher.", "Counting from the valence-band top, the study from r²SCAN's energies, in HSE06's gap of 1.6 eV, has (+1/−1) at 1.28 eV. That puts (+1/−1) 0.34 eV below HSE06's conduction-band bottom.", "At a charge of +1, it has 1 P at 1.44 Å and 1 Be at 1.58 Å. At a charge of −1, it has 2 P at 1.77 to 1.80 Å."]}, "run_times": {"this_property": ["Our DFT code, r²SCAN DFPT permittivity and Born charges with their ground state (8 atoms, 147 k-points, further k-points of its own for the field's response): 22 s on 4 vCPUs (Intel Xeon 6975P-C).", "Our DFT code, RPA@r²SCAN dielectric matrix at one q-point with its ground state (8 atoms, 9 k-points, 1,255 empty bands, 150 eV screening cutoff): 27 s on 16 vCPUs (AMD EPYC).", "Our DFT code, DD-RSH-CAM single point (8 atoms, 147 k-points): 8.5 min on 16 vCPUs (AMD EPYC).", "Our DFT code, DD-RSH-CAM's screened stand-in single point with band energies (8 atoms, 147 k-points, bands at 1 k-point): 8.3 min on 16 vCPUs (AMD EPYC).", "Our DFT code, r²SCAN single point (8 atoms, 75 k-points): 6 s on 4 vCPUs (AMD EPYC).", "Our DFT code, HSE06 single point with band energies (8 atoms, 147 k-points, bands at 1 k-point): 7.2 min on 16 vCPUs (AMD EPYC).", "Our DFT code, r²SCAN single point with band energies (8 atoms, 147 k-points, bands at 4 k-points): 7 s on 4 vCPUs (AMD EPYC).", "Our DFT code, r²SCAN DFPT Γ-point phonons, permittivity and Born charges with their ground state (8 atoms, 147 k-points, further k-points of its own for the field's response): 70 s on 4 vCPUs (Intel Xeon Platinum 8488C).", "pydefect, finite-size charge corrections, 12 runs: 2 to 3 s each on 4 vCPUs (AMD EPYC), summing to 26 s.", "Its runs, timed or not, include those on the perfect crystal, and the semilocal search for the defect's structures."]}}